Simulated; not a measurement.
{"formula": "NaDySe2", "space_group": "R-3m", "property": "point defect", "of": {"defect": "interstitial Na"}, "method": {"name": "DD-RSH-CAM supercell at one k-point, with the atoms held where r²SCAN+rVV10 left them after a search in PBEsol, and corrected for its size", "program": "VASP 6.6.1, with our DFT code for the band gap and the permittivities, and pydefect 0.10.1 for the correction"}, "notes": ["Charges from +1 to −1 were calculated, in a supercell of 48 atoms whose images lie 11.0 Å apart. There, at one mean-value k-point, away from Γ, VASP relaxed six defect structures with PBEsol, and then, with r²SCAN+rVV10, the best at each charge that the defect held. A relaxation stops, often at its first step in the second functional, once it is predicted to gain under 4 meV more in the first or 8 meV in the second, and that gain is counted. One that runs out of steps may have up to 50 meV left. The size correction (after Kumagai and Oba) uses a static permittivity of 8.8 to 15.2 by axis.", "VASP then ran DD-RSH-CAM on two of the defect's structures and on the perfect cell, with the atoms held. Those are the states that were stable in r²SCAN or might become so, and the hybrid hasn't tested any other charge. The valence-band top is the perfect cell's highest level, moved by r²SCAN's step from its k-point to the true top, and the gap of 3.1 eV is DD-RSH-CAM's by our DFT code. The 4f electrons of Dy are held in the core, so any band edge, level or trapping that they would bring is left out. DD-RSH-CAM's share of exact exchange falls from 100% at short range to 18% at long range, which is the inverse of the crystal's electronic permittivity, and is half way between at 0.4 Å.", "Only its likeliest places were calculated, so a lower one may have been missed. Only the nearest neighbours are listed, so longer bonds may be left out.", "A shallow level's depth isn't the hybrid's own, since the model takes its mass and permittivity from the study in r²SCAN.", "The remaining notes are on the crystal's structure and ground state.", "Dy is calculated as trivalent, with its 4f electrons held in the core, so their moment and levels are left out. Its PAW file is pslibrary's, regenerated with an added f projector that was set by agreement with VASP.", "The gap in r²SCAN+rVV10 is usually too narrow, but the 4f levels that are left out, above all Pr's and Tb's, can really lie inside a wide gap, and make the real one narrower still."], "caution": "Some of these results are doubtful; see the notes after them.", "values": {"host_band_gap_eV": 3.1, "stable_charges": [1, 0], "transition_levels": [{"charges": "+1/0", "above_valence_band_eV": 3.06, "below_conduction_band_eV": 0.04, "kind": "shallow donor"}]}, "structure": {"cell": {"a": 4.103, "c": 20.584}, "sites": [["Na", "3a", 0, 0, 0], ["Dy", "3b", 0, 0, 0.5], ["Se", "6c", 0, 0, 0.2442]], "relaxed_in": "r²SCAN+rVV10", "starting_structure": "a calculated one from the Materials Project"}, "ground_state": {"method": "r²SCAN+rVV10", "program": "our DFT code", "energy_above_hull_meV_per_atom": 0, "magnetic_order_without_4f_moments": "none"}, "notes_on_the_results": {"notes": ["As the Fermi level rises through the gap, the defect's charge goes from +1 to 0. (+1/0) is shallow: no deeper state of its electron was found, and a hydrogen-like model with a calculated band mass of 0.48 free-electron masses binds it by roughly 0.04 eV. No negative state was found to be stable in the gap.", "Counting from the valence-band top, the study from r²SCAN+rVV10's energies, in HSE06's gap of 2.6 eV, has (+1/0) shallow, about 0.04 eV from the conduction-band bottom by a hydrogen-like model.", "At a charge of +1, it has 4 Se at 2.56 to 2.72 Å and 3 Na at 2.86 Å.", "In DD-RSH-CAM some of the charge is in a band at a charge of 0, so that state is left out.", "These further numbers aren't settled. A state at a charge of 0 isn't counted, since some of the charge is in a band. If it is counted, then by DD-RSH-CAM's own states, at +1 and 0, (+1/0) lies 0.14 eV below the conduction-band bottom. The energy of so spread an electron depends on the cell. At its one k-point, the perfect crystal's lowest empty level lies 0.29 eV above the conduction-band bottom, and the electron gains up to 0.31 eV by exchange with itself."], "on_the_method": {"known_error": "This sort of defect wasn't checked systematically, but donors' levels deeper than 0.1 eV were 0.4 eV from measured ones on average, and anion vacancies' 0.2 eV."}}, "run_times": {"this_property": ["Our DFT code, r²SCAN DFPT permittivity and Born charges with their ground state (4 atoms, 108 k-points, 864-point k-mesh for the field's response in a reduced basis, 1,176-point k-mesh for the sum of the electric susceptibility): 3.4 min on 4 vCPUs (AMD EPYC).", "Our DFT code, RPA@r²SCAN dielectric matrix at one q-point with its ground state (4 atoms, 4 k-points, 898 empty bands, 150 eV screening cutoff): 15 s on 16 vCPUs (Intel Xeon).", "Our DFT code, DD-RSH-CAM single point (4 atoms, 108 k-points): 21 s on 16 vCPUs (Intel Xeon).", "Our DFT code, r²SCAN single point, 2 runs (4 atoms): 6 s (108 k-points) and 8 s (400 k-points) on 4 vCPUs (AMD EPYC).", "Our DFT code, r²SCAN single point with band energies, 3 runs (4 atoms): from 6 s (108 k-points, bands at 8 k-points) to 7 s (196 k-points, bands at 4 k-points) on 4 vCPUs (AMD EPYC), summing to 20 s.", "Our DFT code, HSE06 single point (4 atoms, 108 k-points): 13 s on 16 vCPUs (AMD EPYC).", "Our DFT code, r²SCAN DFPT Γ-point phonons, permittivity and Born charges with their ground state (4 atoms, 108 k-points, 864-point k-mesh for the field's response in a reduced basis, 1,176-point k-mesh for the sum of the electric susceptibility): 4.5 min on 4 vCPUs (AMD EPYC).", "pydefect, finite-size charge corrections, 7 runs: 2 to 3 s each on 4 vCPUs, summing to 16 s.", "Its runs, timed or not, include those on the perfect crystal, and the semilocal search for the defect's structures."]}}